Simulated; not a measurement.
{"formula": "ErPO4", "space_group": "I4_1/amd", "property": "point defect", "of": {"defect": "C on O's site"}, "method": {"name": "HSE06 supercell at one k-point, with the atoms held where r²SCAN left them after a search in PBEsol, and corrected for its size", "program": "VASP 6.6.1, with our DFT code for the band gap and the permittivities, and pydefect 0.10.1 for the correction"}, "notes": ["Charges from +4 to −2 were calculated, in a supercell of 72 atoms whose images lie 9.7 Å apart. There, at one mean-value k-point, away from Γ, VASP relaxed 23 defect structures with PBEsol, and then, with r²SCAN, the best at each charge that the defect held. A relaxation stops, often at its first step in the second functional, once it is predicted to gain under 4 meV more in the first or 8 meV in the second, and that gain is counted. One that runs out of steps may have up to 50 meV left. The size correction (after Kumagai and Oba) uses a static permittivity of 8.0 to 9.2 by axis.", "The remaining notes are on the crystal's structure and ground state.", "Er is calculated as trivalent, with its 4f electrons held in the core, so their moment and levels are left out. Its PAW file is pslibrary's, regenerated with an added f projector that was set by agreement with VASP.", "The gap in r²SCAN is usually too narrow, but the 4f levels that are left out, above all Pr's and Tb's, can really lie inside a wide gap, and make the real one narrower still."], "caution": "Some of these results are doubtful; see the notes after them.", "values": {"host_band_gap_eV": 8.09, "stable_charges": [4, 2, 1, 0, -1, -2], "further_charges_may_be_stable": true, "transition_levels": [{"charges": "+4/+2", "above_valence_band_eV": 1.53, "below_conduction_band_eV": 6.56}, {"charges": "+2/+1", "above_valence_band_eV": 1.89, "below_conduction_band_eV": 6.19}, {"charges": "+1/0", "above_valence_band_eV": 2.51, "below_conduction_band_eV": 5.57}, {"charges": "0/-1", "above_valence_band_eV": 4.19, "below_conduction_band_eV": 3.9}, {"charges": "-1/-2", "above_valence_band_eV": 5.27, "below_conduction_band_eV": 2.81}]}, "structure": {"origin_choice": 2, "cell": {"a": 6.835, "c": 5.971}, "sites": [["Er", "4a", 0, 0.75, 0.125], ["P", "4b", 0, 0.25, 0.375], ["O", "16h", 0, 0.0741, 0.2138]], "relaxed_in": "r²SCAN", "starting_structure": "a measured one from the Crystallography Open Database"}, "ground_state": {"method": "r²SCAN", "program": "our DFT code", "energy_above_hull_meV_per_atom": 0, "magnetic_order_without_4f_moments": "none"}, "notes_on_the_results": {"notes": ["VASP then ran HSE06 on seven of the defect's structures and on the perfect cell, with the atoms held. Those are the states that were stable in r²SCAN or might become so, and the hybrid hasn't tested any other charge. The valence-band top is the perfect cell's highest level, moved by r²SCAN's step from its k-point to the true top, and the gap of 8.1 eV is HSE06's by our DFT code. The 4f electrons of Er are held in the core, so any band edge, level or trapping that they would bring is left out.", "As the Fermi level rises through the gap, the defect's charge goes from +4 to +2, then +1, then 0, then −1, then −2. (+4/+2) lies 1.53 eV above the valence-band top and 6.56 eV below the conduction-band bottom. It takes more than one electron at once (negative U), and there the charge +3 lies 0.91 eV higher. (+2/+1) lies 1.89 eV above the valence-band top and 6.19 eV below the conduction-band bottom. (+1/0) lies 2.51 eV above the valence-band top and 5.57 eV below the conduction-band bottom. (0/−1) lies 4.19 eV above the valence-band top and 3.90 eV below the conduction-band bottom. (−1/−2) lies 5.27 eV above the valence-band top and 2.81 eV below the conduction-band bottom.", "Counting from the valence-band top, the study from r²SCAN's energies, in the same gap, has (+4/+2) at 1.43 eV; (+2/+1) at 1.62 eV; (+1/0) at 2.37 eV; (0/−1) at 4.19 eV; (−1/−2) at 5.28 eV.", "At a charge of −2, it has 1 P at 1.59 Å and 2 Er at 2.13 to 2.22 Å, where O had 1 P at 1.54 Å and 2 Er at 2.28 to 2.35 Å. At a charge of −1, with one unpaired electron and 74% of the atoms' spin on one C, it has 1 P at 1.65 Å and 2 Er at 2.25 to 2.36 Å, where O had 1 P at 1.54 Å and 2 Er at 2.28 to 2.35 Å. At a charge of 0, with two unpaired electrons and 67% of the atoms' spin on one C, it has 1 P at 1.70 Å and 2 Er at 2.34 to 2.50 Å, where O had 1 P at 1.54 Å and 2 Er at 2.28 to 2.35 Å. At a charge of +1, with one unpaired electron and 76% of the atoms' spin on one C, it has 1 O at 1.50 Å, 1 P at 1.75 Å and 1 Er at 2.33 Å, where O had 1 P at 1.54 Å and 2 Er at 2.28 to 2.35 Å (of which 1 Er is now 2.94 Å away), and lies 0.7 Å off the site, and one O atom has moved 0.8 Å towards the defect's site. At a charge of +2, it has 2 O at 1.55 Å, 1 P at 1.84 Å and 1 Er at 2.32 Å, where O had 1 P at 1.54 Å and 2 Er at 2.28 to 2.35 Å (of which 1 Er is now 3.28 Å away), and lies 0.9 Å off the site, and 2 O atoms have moved 0.7 Å towards the defect's site.", "No charge more positive than +4 was calculated, though it may reach one, so a level may be missing. Each charge's spin was chosen at a k-point that splits degenerate levels, and in PBEsol unless another came close there, so a higher one may be the true one. Only the nearest neighbours are listed, so longer bonds may be left out.", "HSE06 often makes so wide a gap too narrow, by a few tenths of an eV or, in the widest, by over 2 eV, so levels may lie further from one edge or both than is given, and one just inside the true gap may be missed.", "The remaining notes are on the crystal's structure and ground state.", "Learned potentials relaxed some other structures of this formula and put them higher, and DFT didn't calculate them, so one may still be lower."], "on_the_method": {"known_error": "Only two deep acceptors' levels were checked, which were 0.06 and 0.13 eV deeper than measured."}}, "run_times": {"this_property": ["Our DFT code, r²SCAN single point (12 atoms, 4×4×4 k-mesh): 5 s on 4 vCPUs (Intel Xeon 6975P-C).", "Our DFT code, HSE06 single point with band energies (12 atoms, 32 k-points, bands at 1 k-point): 18 s on 16 vCPUs (AMD EPYC).", "Our DFT code, r²SCAN single point with band energies (12 atoms, 5×5×5 k-mesh, bands at 4 k-points): 6 s on 4 vCPUs (AMD EPYC).", "Our DFT code, r²SCAN DFPT Γ-point phonons, permittivity and Born charges with their ground state (12 atoms, 4×4×4 k-mesh): 47 s on 16 vCPUs (AMD EPYC).", "pydefect, finite-size charge corrections, 30 runs: 2 to 3 s each on 4 vCPUs (AMD EPYC), summing to 63 s.", "Its runs, timed or not, include those on the perfect crystal, and the semilocal search for the defect's structures."]}}